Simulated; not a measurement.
{"formula": "Sr4AgSn3", "space_group": "Pmm2", "property": "magnetic moments under pressure", "method": {"name": "r²SCAN, from cells of slightly less and more volume with the shape and atoms relaxed, at 0 K", "program": "dft", "known_error": "In our tests of r²SCAN on three strongly magnetic metals, the net moment's fall with pressure was within 12% of the measured one in two of them, but three times too small in YFe₂, and in 29 crystals whose d ln m/d ln V was 1 or more, another meta-GGA found no magnetic order in half, and typically differed by a factor of two in the rest."}, "notes": ["The values leave out spin–orbit coupling."], "caution": "The crystal's structure or ground state is in some doubt; see the notes after the results.", "values": {"log_moment_slope_with_log_volume": 0.07, "hydrostatic_bulk_modulus_GPa": 32.6}, "structure": {"cell": {"a": 4.674, "b": 4.957, "c": 11.949}, "sites": [["Sr", "1a", 0, 0, 0], ["Sr", "1b", 0, 0.5, 0.4901], ["Sr", "1c", 0.5, 0, 0.7165], ["Sr", "1d", 0.5, 0.5, 0.223], ["Ag", "1a", 0, 0, 0.294], ["Sn", "1b", 0, 0.5, 0.7808], ["Sn", "1c", 0.5, 0, 0.425], ["Sn", "1d", 0.5, 0.5, 0.9347]], "relaxed_in": "r²SCAN", "starting_structure": "a calculated one from the Alexandria database"}, "ground_state": {"method": "r²SCAN", "program": "dft", "energy_above_hull_meV_per_atom": 62, "magnetic_order": "ferromagnetic", "kind_of_order_is_decided_in_this_method": false}, "notes_on_the_results": {"notes": ["With 2% less and more volume (steps of 0.02 in ln V), and the shape and atoms relaxed, in the same magnetic order, the pressure changes by +0.68 and −0.62 GPa, which is a bulk modulus of 32.6 GPa. Each 1% of volume changes a by 0.38%, b by 0.32% and c by 0.29%.", "The integral of the spin density's size, which is 0.09 μB per atom, changes by −0.18% when squeezed and by +0.12% when stretched, so d ln m/d ln V is 0.07. The net moment changes by 0.000 and −0.001 μB per formula unit.", "The remaining notes are on the crystal's structure and ground state.", "The magnetic order is undecided, since no order with opposed spins was tried. DFT often gives a metal weak moments that the real one lacks, so this one's may not be real."]}, "run_times": {"this_property": ["r²SCAN relaxation in a fixed cell, 8 runs (8 atoms, 336 k-points, spin-polarised): from 50 s (2 steps) to 3.2 min (4 steps) on 16 vCPUs (Intel Xeon), summing to 14 min."]}}